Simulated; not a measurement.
{"formula": "Rb2Mn3S4", "space_group": "Ibam", "property": "band gap", "method": {"name": "HSE06, without phonons or spin–orbit coupling", "program": "dft", "known_error": "In our tests on 44 magnetic insulators of 3d metals, HSE06 missed the measured gap, mostly an edge of absorption, by 0.7 eV on average, and was usually too wide."}, "notes": ["Excitations within a partly filled d shell can absorb light far below this gap.", "Coordinates of k are in the reciprocal axes of the conventional cell.", "The remaining notes are on the crystal's structure and ground state.", "r²SCAN+rVV10 can choose the wrong magnetic order, or give one to a crystal that really has none."], "caution": "The crystal's structure or ground state is in some doubt; see the notes after the results.", "values": {"band_gap_eV": 3.43, "gap_type": "indirect", "valence_top_at": "zone-boundary point k = (0.5, 0, 0.5)", "conduction_bottom_at": "zone-boundary point k = (0, 0, 1)", "least_direct_gap_eV": 3.56, "least_direct_gap_at": "Γ"}, "structure": {"cell": {"a": 5.724, "b": 11.17, "c": 13.526}, "sites": [["Rb", "8j", 0.2331, 0.3797, 0], ["Mn", "4a", 0, 0, 0.25], ["Mn", "8g", 0, 0.2626, 0.25], ["S", "16k", 0.2268, 0.1325, 0.1485]], "relaxed_in": "r²SCAN+rVV10", "starting_structure": "a calculated one from the Materials Project"}, "ground_state": {"method": "r²SCAN+rVV10", "program": "dft", "energy_above_hull_meV_per_atom": 0, "band_gap_eV": 2.17, "magnetic_order": "antiferromagnetic"}, "notes_on_the_results": {"notes": ["The remaining notes are on the crystal's structure and ground state.", "Only estimates put some other structures of this formula higher, so one may still be lower. They rest partly on a stored DFT result in the DFT code's r²SCAN, shifted by a fit to the scale of the DFT code's r²SCAN+rVV10, and partly on a structure that a learned potential relaxed, and DFT didn't."]}, "run_times": {"this_property": ["HSE06 single point with band energies (18 atoms, 24 k-points, bands at 4 k-points, spin-polarised): 1.9 min on 16 vCPUs (AMD EPYC)."]}}